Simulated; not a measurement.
{"formula": "Zr3Fe4Ge2", "space_group": "P-62m", "property": "electric field gradients and quadrupole couplings", "method": {"name": "r²SCAN", "program": "dft", "known_error": "In our tests on 74 crystals, none a known magnet or with a U, 83 quadrupole couplings lay typically 10% from the measured ones, but small ones can be far off, and in four salts with nearly degenerate d orbitals Fe's Mössbauer splittings were mostly 1.6 to 3 times too large."}, "notes": ["The gradients are for atoms at rest. Vzz is the tensor's principal value of largest size. A coupling is the size of eQVzz/h, for the isotope's tabulated quadrupole moment Q (Stone, IAEA, INDC(NDS)-0833, 2021). A site's number counts its element's sites in the structure's order.", "The remaining notes are on the crystal's structure and ground state.", "r²SCAN puts the magnetic metals Cr, Fe and Co too low in energy beside many of their compounds, so one that has been made can seem unstable, most of all where that element is among its competing phases.", "r²SCAN can give a metal moments that are too large, or that the real one lacks, and can choose the wrong order."], "caution": "Some of these results are doubtful; see the notes after them.", "values": {"sites": {"Zr": {"Vzz_1e21_V_per_m2": -0.8, "asymmetry": 0.38, "isotope": "91Zr", "quadrupole_coupling_size_MHz": 3.4, "highest_NQR_line_MHz": 0.993}, "Fe1": {"Vzz_1e21_V_per_m2": -1.01, "asymmetry": 0.33}, "Fe2": {"Vzz_1e21_V_per_m2": -3.27, "asymmetry": 0.66}, "Ge": {"Vzz_1e21_V_per_m2": -1.49, "asymmetry": 0.31, "Vzz_axis": "along c", "isotope": "73Ge", "quadrupole_coupling_size_MHz": 7.07, "highest_NQR_line_MHz": 1.17}}}, "structure": {"cell": {"a": 6.782, "c": 3.639}, "sites": [["Zr", "3f", 0.407, 0, 0], ["Fe", "1a", 0, 0, 0], ["Fe", "3g", 0.7571, 0, 0.5], ["Ge", "2d", "1/3", "2/3", 0.5]], "relaxed_in": "r²SCAN", "starting_structure": "a calculated one from the Alexandria database"}, "ground_state": {"method": "r²SCAN", "program": "dft", "energy_above_hull_meV_per_atom": 65, "magnetic_order": "antiferromagnetic"}, "notes_on_the_results": {"notes": ["By Löwdin's projections, Ge's p orbital along the axis of Vzz holds 1.10 electrons, and the two across it 1.15 each on average. These counts move charge from anions to cations, so they compare only between sites with like neighbours, and to about 0.03 electron. In our tests an imbalance of under 0.2 electron followed the gradient poorly.", "At Zr, Fe1 and Fe2, a coarser mesh of k-points may change the gradient by up to a quarter, or by 0.04 × 10²¹ V/m² where it is small.", "The gradients are those of the magnetic state, whose order, uneven filling of the orbitals or slight distortion can give a site a gradient or an asymmetry that the structure's symmetry forbids. Where it makes a site's atoms differ, the largest is given. Vzz runs from −0.80 to +0.44 at Zr. An NQR line leaves out the hyperfine field of that order, which would split it."]}, "run_times": {"this_property": ["r²SCAN single point with electric field gradients, 2 runs (18 atoms, spin-polarised): 69 s (624 k-points) and 89 s (300 k-points) on 16 vCPUs.", "r²SCAN single point (18 atoms, 300 k-points, spin-polarised): 1.8 min on 16 vCPUs (Intel Xeon).", "Together these used 71 vCPU-minutes."]}}